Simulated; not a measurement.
{"formula": "Mg2Ir5AlB2", "space_group": "P4/mbm", "property": "optical response and colour of a metal", "method": {"name": "r²SCAN", "program": "dft", "known_error": "In our tests on 21 metals, its reflectance near 633 nm missed the measured one by 4 percentage points in the median, but by 19 to 28 in copper, TiN and AuAl₂, and in an earlier test by 38 in VN."}, "notes": ["The spectrum is that of independent particles, without local fields or spin–orbit coupling. The free electrons' damping isn't calculated, but taken as 0.1 eV. The transitions between bands are smeared by 0.1 eV, and their lifetimes, which would smooth peaks and dips, are left out.", "A reflectance is a flat surface's at normal incidence, and the colour is that of its mirror reflection in daylight. They and ε are means over polarisations. The film is free-standing and has that mean ε, and the sunlight is AM1.5G. The sphere is far smaller than the wavelength, and a value for a range is a mean over photon energy.", "The lowest plasmon is taken as the first energy at which ε₁ rises through zero with an ε₂ under 2, or under 5 if that zero is sharp. The strongest peak of energy loss can lie far higher. Over 8 eV ε₁ often grazes zero, so the plasmon can be many eV wide, and another zero could have counted. Its energy hasn't been tested against measurement."], "structure": {"cell": {"a": 9.387, "c": 2.919}, "sites": [["Mg", "4g", 0.1766, 0.6766, 0], ["Ir", "2c", 0, 0.5, 0.5], ["Ir", "8j", 0.0712, 0.2141, 0.5], ["Al", "2a", 0, 0, 0], ["B", "4g", 0.3741, 0.8741, 0]], "relaxed_in": "r²SCAN", "starting_structure": "a calculated one from the Materials Project"}, "values": {"unscreened_plasma_energy_of_free_electrons_eV": 4.76, "least_unscreened_plasma_energy_over_polarisations_eV": 3.89, "polarisation_of_plasmon_and_onset": "along c", "lowest_plasmon_eV": 21.96, "interband_onset_eV": null, "reflectance_percent": {"450 nm": 43, "550 nm": 42, "633 nm": 44, "650 nm": 44}, "permittivity_at_633_nm": {"ε1": 3.4, "ε2": 14}, "interband_ε2": {"0.5 eV": 39, "0.75 eV": 46, "1 eV": 22, "1.25 eV": 12, "1.5 eV": 10, "2 eV": 14, "3 eV": 12, "5 eV": 9.9}, "colour_CIELAB": {"L*": 71, "a*": 2, "b*": 0, "C*": 2}, "sunlight_absorbed_by_an_opaque_piece_percent": 46, "daylight_through_a_10_nm_film_percent": 33, "width_of_hyperbolic_range_eV": 0.0, "absorption_of_a_small_sphere_in_water_um2_per_um3": {"400 to 700 nm": 16, "700 to 1350 nm": 9.1}, "mean_interband_ε2_from_800_to_2500_nm": 25}, "ground_state": {"method": "r²SCAN", "program": "dft", "energy_above_hull_meV_per_atom": 0, "magnetic_order": "none"}, "notes_on_the_results": {"notes": ["The DFT code found the electrons' ground state again for the spectrum, with its own PAW datasets, at the structure that an earlier build had relaxed. The spectrum's ε₁ includes, at each photon energy, the part from the empty bands above those that are summed, and from the atoms' cores where their datasets allow that.", "The free electrons' plasma energy is 4.76 eV (3.9 across c and 6.1 along c). The plasmon is given for light polarised along c, where the crystal conducts best. That polarisation's ε₁ first rises through zero at 1.60 eV, but with an ε₂ of 8.3 that is too damped to count as a plasmon. The lowest zero that is sharp, or has little loss, is the plasmon at 21.96 eV.", "Up to 8 eV, the mean ε₂ of the transitions between bands has a local peak of 14 at 2.0 eV. For light polarised along c, the ε₂ of the transitions between bands is already over 1 at 0.3 eV, the lowest energy that is looked at, so no onset is given. A clear window, in which it stays under 1 just above the plasmon, is looked for only where the plasmon lies under 5 eV.", "At 633 nm, depending on the polarisation, it reflects 45% across c and 41% along c, a contrast of 4 points.", "Between 0.5 and 5 eV, a small sphere of it in water absorbs with its most prominent peak at 1.52 eV, where its cross-section for each volume is 16 μm² per μm³ and ε is −2.4 + 7.9i for the polarisation that absorbs most. By 5 eV that cross-section has risen further, to 46. The sphere's plasmon needs ε₁ near −3.5 and a small ε₂.", "From 5.26 eV to 5.86 eV, ε₁ is negative for one polarisation and positive for another, and that is the widest of several such stretches. But to count as hyperbolic it has to be larger in size than ε₂ in both, and no such range is 0.05 eV wide. Within that stretch it comes nearest at 5.44 eV, where ε is 0.90 + 6.8i across c and −1.1 + 9.5i along c.", "ε₁ only grazes zero at the plasmon of 21.96 eV, so a small change in ε₁ would remove that crossing. At energies just above the plasmon it stays under 0.01, and it turns negative again at 22.01 eV. Its widest positive stretch after that is from 23.75 eV to the spectrum's end, at 24.00 eV."]}, "run_times": {"this_property": ["r²SCAN single point with independent-particle optics (20 atoms, 256 k-points, 133 empty bands, k·p interpolation between the k-points): 2.2 min on 16 vCPUs (Intel Xeon)."]}}